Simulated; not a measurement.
{"solid": "Zr5Al3", "about": "A crystal that was calculated as a possible film or rival in conductors' atomic layer deposition. It may be unstable, or no solid at these temperatures. It was relaxed from 2 structures of databases, of which the lowest goes on, with no shaking. No other forms were searched, so this needn't be the lowest or the usual one.", "method": "Plane-wave PAW DFT, with no Hubbard U or spin–orbit coupling. rev-vdW-DF2 made the structures, and the other functionals are single points on those. Each energy had a search for lower electronic states, and is extrapolated to no smearing. optB88-vdW is close kin to rev-vdW-DF2, so their agreement shows little, and RPBE has no dispersion, which leaves layered and molecular crystals strained or unbound. Every functional's thermal terms come from rev-vdW-DF2's harmonic phonons (by phonopy), at a fixed volume, with no electronic, magnetic or configurational entropy. Melting, sublimation and other changes of phase are ignored.", "lab_check": "Against 26 measured enthalpies of formation of silicides and aluminides, the mean absolute error was 0.032 eV an atom (5.9% of the mean size) in rev-vdW-DF2, 0.046 (8.6%) in r²SCAN+rVV10, 0.049 (9.1%) in optB88-vdW and 0.026 (4.8%) in RPBE. In rev-vdW-DF2, 226 differences between them of over 0.1 eV an atom (0.29 on average) were 15% off, and 100% had the right sign. So rev-vdW-DF2 met our pass mark (0.07 eV an atom and 15%, with differences under 50% off and 85% right in sign). Other solids weren't checked.", "formation_in_eV_an_atom": {"from": "solid Zr and solid Al", "static_energy": {"rev-vdW-DF2": -0.376, "r²SCAN+rVV10": -0.438, "optB88-vdW": -0.378, "RPBE": -0.378}, "agreement_on_that": "The methods agree on the sign, and range over 0.06 eV an atom, or 16% of their mean.", "enthalpy_at_298_K": {"rev-vdW-DF2": -0.374, "r²SCAN+rVV10": -0.437, "optB88-vdW": -0.376, "RPBE": -0.376}, "free_energy_at_200_°C": {"rev-vdW-DF2": -0.362, "r²SCAN+rVV10": -0.424, "optB88-vdW": -0.364, "RPBE": -0.364}, "free_energy_at_300_°C": {"rev-vdW-DF2": -0.359, "r²SCAN+rVV10": -0.421, "optB88-vdW": -0.361, "RPBE": -0.361}, "free_energy_at_400_°C": {"rev-vdW-DF2": -0.356, "r²SCAN+rVV10": -0.419, "optB88-vdW": -0.358, "RPBE": -0.358}}, "in_rev-vdW-DF2": {"space_group": "I4/mcm (140)", "volume_in_Å³_an_atom": 20.39, "shortest_distances_in_Å": {"Al–Al": 2.685, "Al–Zr": 2.879, "Zr–Zr": 2.685}, "structure": {"cell": {"a_Å": 8.243, "b_Å": 8.243, "c_Å": 8.243, "alpha": 96.09, "beta": 96.09, "gamma": 141.983}, "fractional_positions": "Zr 0.7500 0.2500 0.5000; Zr 0.2500 0.7500 0.5000; Zr 0.2803 0.5787 0.8590; Zr 0.4213 0.2803 0.7016; Zr 0.5787 0.7197 0.2984; Zr 0.7197 0.4213 0.1410; Zr 0.0787 0.7803 0.8590; Zr 0.9213 0.2197 0.1410; Zr 0.7803 0.9213 0.7016; Zr 0.2197 0.0787 0.2984; Al 0.2500 0.2500 0.0000; Al 0.7500 0.7500 0.0000; Al 0.8366 0.6634 0.5000; Al 0.3366 0.8366 0.1732; Al 0.6634 0.1634 0.8268; Al 0.1634 0.3366 0.5000"}, "other_forms": [{"space_group": "P6_3/mcm (193)", "higher_by_eV_an_atom": 0.021}], "phonons": {"atoms_in_the_supercell": 32, "highest_in_cm⁻¹_with_no_LO–TO_splitting": 372, "zero_point_energy_in_eV_an_atom": 0.033, "entropy_at_298_K_in_J/K_a_mole_of_formula_units": 260.1}}, "moments_in_μB": {"rev-vdW-DF2": {"largest_on_an_atom": 0.11, "net_a_formula_unit": 0.54}, "r²SCAN+rVV10": {"largest_on_an_atom": 0.56, "net_a_formula_unit": 2.61}, "optB88-vdW": {"largest_on_an_atom": 0.21, "net_a_formula_unit": 1.04}, "RPBE": {"largest_on_an_atom": 0.36, "net_a_formula_unit": 1.72}}, "doubts": ["Only collinear magnetic orders that fit this cell were searched.", "Some of these results are doubtful; see the notes after them."], "notes_on_the_results": {"doubts": ["In r²SCAN+rVV10 the search couldn't confirm that its electronic state is the lowest."]}, "run_times": ["rev-vdW-DF2 relaxation of a crystal, 2 runs (16 atoms): 10 to 19 s each on 16 vCPUs (AMD EPYC).", "rev-vdW-DF2 single point, with a search for lower electronic states, 2 runs (16 atoms): 52 to 215 s each on 16 vCPUs (Intel Xeon).", "r²SCAN+rVV10 single point, with a search for lower electronic states (16 atoms): 198 s on 16 vCPUs (AMD EPYC).", "optB88-vdW single point, with a search for lower electronic states (16 atoms): 113 s on 16 vCPUs (AMD EPYC).", "RPBE single point, with a search for lower electronic states (16 atoms): 82 s on 16 vCPUs (AMD EPYC).", "rev-vdW-DF2 forces for phonopy's finite displacements, in the DFT code (32 atoms): 1,256 s on 16 vCPUs (Intel Xeon)."]}